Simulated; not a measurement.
{"fragment": "CHNC", "formula": "C2HN", "face": "CoSi₂(110)", "about": "Part of a network of reactions for the thermal atomic layer deposition of CoSi2 on itself. The slab was cut from the crystal at rev-vdW-DF2's lattice (a = 5.349 Å), and is 7.6 Å thick, with its lowest 60% of atoms held and Co and Si outermost. In rev-vdW-DF2 its surface energy is 16% above that of the lowest face that was tried, (111), at chemical potentials midway between those of the film's equilibria with its two neighbouring solids. In rev-vdW-DF2's tests of this slab with Cl, CO and an adatom, a finer k-mesh than the energies' moved an energy of adsorption by up to 0.03 eV (1.8%), a wider cell (where the site was the same) by 0.02 eV (1.3%), and more held layers by 0.03 eV (1.8%), where the percentages are of those energies' mean size.", "method": "Plane-wave PAW DFT. rev-vdW-DF2 made the structures and vibrations, from starts that learned potentials proposed, and r²SCAN+rVV10, optB88-vdW and RPBE are single points on those structures. optB88-vdW is close kin to rev-vdW-DF2, so their agreement shows little, and RPBE has no dispersion, so it binds large fragments too weakly. A star marks what is adsorbed. Each fragment is alone in its cell on a clean face, where a film that grows is crowded and rough. Energies are electronic, with no zero-point energy unless they say so. The slab is Co30Si60, with its lowest 54 atoms held, in a cell of 1.21 nm² by 22.5 Å, with a dipole correction. Its k-mesh is 2×2 shifted for structures and 3×3 shifted for energies, which are extrapolated from a Gaussian smearing of 0.2 eV. Each energy had a search for lower electronic states. rev-vdW-DF2's also tested for a magnet, and the other methods have spin only where it found one. Free molecules and solids were relaxed in rev-vdW-DF2 too, in cells and meshes of their own, and each method has one cutoff for them and the slab. Atoms count as bonded within 1.22 times the sum of their covalent radii plus 0.1 Å, and hollows of different stacking aren't told apart. Wavenumbers are with the slab held still, so by the reduced mass the stretch of a bond to one of its atoms is too low, by up to about half where that atom is much the lighter.", "search": "The learned potential PET-MAD relaxed 112 starts, which were made by docking it at random sites. It then tried 64 changes to the lowest. Another learned potential relaxed 144 more starts. DFT relaxed 4 of the proposed structures.", "known_errors": ["Against 9 binding energies of H, O and small molecules on Ru, Rh and Ir, derived from measurements, the mean absolute error was 0.33 eV (29% of the mean size) in rev-vdW-DF2, 0.49 (43%) in r²SCAN+rVV10, 0.33 (29%) in optB88-vdW and 0.29 (25%) in RPBE. In rev-vdW-DF2, all of them were too strong. RPBE's error is mostly that of NH₃ and two alkanes, which it binds too weakly or not at all. In rev-vdW-DF2, 7 differences between them of over 0.2 eV (0.61 on average) were 25% off, and 100% had the right sign. So rev-vdW-DF2 missed our pass mark (0.2 eV and 25%, with differences under 50% off and 85% right in sign). Trends between faces are barely tested. No measured case had a halogen, a precursor or a large ligand, or was on Mo or a compound.", "A random 75 early fragments were searched again, about three times as hard and from another seed. In rev-vdW-DF2 that found a state over 0.1 eV lower (3% of a mean formation energy) in 6 of them, by at most 0.8 eV. The larger ones among them had had about 50 to 65 starts on PET-MAD, where later ones have 112."], "first_starts_that_became_something_else_on_PET-MAD": {"cyclo[CCHN]*": 3}, "formation_energy_eV": {"reaction": "2 CH4(g) + NH3(g) → CHNC* + 5 H2(g)", "rev-vdW-DF2": 3.54, "r²SCAN+rVV10": 3.79, "optB88-vdW": 3.56, "RPBE": 4.51, "range": "0.97 eV, 25% of their mean size (0.25 eV without RPBE)", "signs": "agree"}, "in_rev-vdW-DF2": {"bonded": "C to 1 Co and 1 Si (×2)", "bonds_to_the_slab_Å": {"C1–Co(s)": [1.82], "C1–Si(s)": [2.32], "C3–Si(s)": [1.9], "C3–Co(s)": [2.06]}, "own_bonds_Å": {"C1–N2": 1.21, "N2–C3": 1.38, "C3–H4": 1.1}, "bader_charge_e": -1.21, "bader_charges_e": {"C1": 0.41, "N2": -1.35, "C3": -0.33, "H4": 0.07}, "work_function_eV": {"clean": 5.09, "with_it": 4.93}, "d_band_centre_of_the_bonded_atoms_when_clean_eV": -1.17, "largest_move_of_a_slab_atom_Å": 0.21, "wavenumbers_cm-1": "137 248 298 366 395 439 558 697 1014 1193 1811 3011", "poses_and_their_eV_above_it_on_the_structures_mesh": [["C to 1 Co and 1 Si (×2)", 0.0], ["C to 1 Co and 1 Si; C to 2 Si", 0.17], ["C to 2 Si; N to 1 Si; C to 1 Co and 1 Si", 0.23], ["C to 1 Co and 2 Si; N to 1 Si; C to 1 Co and 1 Si", 0.26]], "structure_Å": "C1 0.00 0.00 1.16; N2 -1.02 -0.49 1.58; C3 -2.06 -1.39 1.41; H4 -2.50 -1.73 2.36; Co(s) 1.35 0.61 0.11; Si(s) 0.99 -1.64 -0.15; Co(s) -3.60 -1.04 0.10; Si(s) -1.78 -2.63 0.01"}, "run_times": ["a search for a fragment's poses with the learned potential PET-MAD (94 atoms): 755 s on 16 vCPUs (Intel Xeon).", "relaxations with a learned potential, and not DFT (94 atoms): 19 s on one shared H100.", "rev-vdW-DF2 relaxation of a slab, 5 runs (90 to 94 atoms): 25 to 150 s each on 16 vCPUs (AMD EPYC, Intel Xeon).", "rev-vdW-DF2 single point on a slab, with a search for lower electronic states, 3 runs (90 to 94 atoms): 28 to 254 s each on 16 vCPUs (AMD EPYC).", "r²SCAN+rVV10 single point on a slab, with a search for lower electronic states, 2 runs (90 to 94 atoms): 132 to 234 s each on 16 vCPUs (AMD EPYC, Intel Xeon).", "optB88-vdW single point on a slab, with a search for lower electronic states, 2 runs (90 to 94 atoms): 38 to 46 s each on 16 vCPUs (AMD EPYC, Intel Xeon).", "RPBE single point on a slab, with a search for lower electronic states, 2 runs (90 to 94 atoms): 46 to 50 s each on 16 vCPUs (AMD EPYC, Intel Xeon).", "rev-vdW-DF2 force constants of an adsorbate by finite differences in the DFT code (94 atoms): 327 s on 16 vCPUs (AMD EPYC)."]}